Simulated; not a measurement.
{"material": "A free film of cubic (fluorite, Fm-3m) CeO2 with (111) faces, 5 layers of cations thick, at its crystal's own lattice, with 1 × (NH3 taken up) on each face of the cell", "series": ["A free film of cubic (fluorite, Fm-3m) CeO2 with (111) faces, 5 layers of cations thick, at its crystal's own lattice, with both faces ended alike. What changes is the ending.", "A free film of cubic (fluorite, Fm-3m) CeO2 with (111) faces, 5 layers of cations thick, at its crystal's own lattice, with n × (NH3 taken up) on each face of the cell. What changes is the number n."], "method": "Plane-wave PAW DFT in VASP 6.6.1, with static nuclei and a 600 eV cutoff, on a neutral periodic film of Ce20O40H6N2 with 14 Å of vacuum and a dipole correction. It was cut from the crystal's r²SCAN+rVV10 structure (indexed on a cell of 5.427, 5.427 and 5.427 Å at 90.0°, 90.0° and 90.0°), with a face of 7.675 × 7.675 Å at 60.0°. Energies are on a 1×2 k-mesh that is shifted off Γ. Levels are on a 2×2 one with Γ, which can miss a band's edge, and so are HSE06's energies, as differences from r²SCAN+rVV10's. One-shot HSE06 is HSE06's energy and levels on r²SCAN+rVV10's orbitals, without self-consistency. There is no vibrational energy, substrate or electrode. The learned potential PET-MAD, with an electrostatic term of ours, relaxed 483 arrangements of a face on 1 cut of the crystal, with the inside held, and then 33 whole films. With its steps, r²SCAN+rVV10 relaxed 1 structure. No larger cell was searched, and no other phase unless the film fell into it. Every atom was free, with no symmetry. The other functionals' values are single points on that structure and on its crystal's. By our own marks, a film keeps its phase if at most a twentieth of its middle layers' bonds break, as few are new, and as vectors they lie within 0.35 Å of the crystal's on average. A bond that moves by over 1.2 Å counts as broken.", "known_errors": ["r²SCAN+rVV10's adsorption energies of water, with no vibrations, against 10 heats measured on oxides' powders: 39% off on average (our mark is 25%), and 10 are too large in size; the changes between them are 59% off (mark 50%), and 26 of 33 go the right way. This missed our marks.", "r²SCAN+rVV10's adsorption energies of water and ammonia, with no vibrations, against 6 from thermal desorption off single faces of TiO2 and MgO: 24% off on average (our mark is 25%), and 5 are too large in size; the changes between them are 40% off (mark 50%), and 6 of 6 go the right way. This met our marks.", "r²SCAN+rVV10's surface energies with water, against 7 measured on powders: 62% off on average (our mark is 25%), and 0 are too large in size; the changes between them are 92% off (mark 50%), and 13 of 17 go the right way. This missed our marks.", "The crystals' ionisation energies in HSE06, one-shot or self-consistent, against 9 from photoemission on oxides and GaN: 7% off on average (our mark is 10%), and 3 are too large in size; the changes between them are 71% off (mark 50%), and 24 of 27 go the right way. This missed our marks.", "A search with twice the effort, from another seed, found a lower form, by over 0.02 J/m², in 3 of 34 films with an ending or moved ions that keep their phase. The largest gain was 0.09 J/m², or 8% of their mean surface energy.", "The records give the forms so found, but a film with no such start may have missed as much.", "With hydrogen on the faces, the levels depend on which of several nearly tied arrangements is lowest. In 33 of our first 94 watered films with several forms, those within 0.1 eV of each other differed by over 0.5 eV in the vacuum's step, and by up to 1.9 eV, or 30% of an ionisation energy.", "In PBEsol, Quantum ESPRESSO's energies for each area differ from VASP's by 1.1% on average, in 82 of our bare films.", "On average over the 20 of our bare CeO2 films that had both, one-shot HSE06 differs from self-consistent HSE06 by 1.1% in the energy for each area, -0.05 eV (-0.7%) in the ionisation energy and +1.02 eV (+32.1%) in the gap."], "thickness_at_the_crystal's_density_nm": 1.57, "r²SCAN+rVV10_phase": "Of the 64 bonds that its middle has as cut, it has broken 0, and it has made 0 new. As vectors they lie 0.01 Å from the crystal's. The coordination there is 8.0. So it keeps its phase.", "energies": {"about": "The film's energy over that of its crystal and the gases, for the area of its two faces, so it's their mean. The cell takes up 2 NH3, as free molecules at 0 K.", "surface_energy_J_per_m2": {"r²SCAN+rVV10": 0.828, "r²SCAN": 0.654, "PBEsol": 0.642, "LDA": 0.762, "one-shot HSE06": 0.64, "spread_as_percent_of_the_main_value": 23}, "the_compound's_usual_phase": "cubic (fluorite, Fm-3m)", "the_film's_energy_over_that_phase's_crystal_and_the_gases_meV_per_cation": {"r²SCAN+rVV10": 263.6, "r²SCAN": 208.2, "PBEsol": 204.2, "LDA": 242.7, "one-shot HSE06": 203.9}, "coverage": "1.96 × (NH3 taken up) per nm²", "energy_of_the_change_from_the_bare_film_eV": {"for": "each (NH3 taken up)", "r²SCAN+rVV10": -0.724, "r²SCAN": -0.602, "PBEsol": -0.59, "LDA": -0.818, "one-shot HSE06": -0.518, "methods_agree_on_the_sign": "yes"}}, "r²SCAN+rVV10_stress": {"about": "The film's stress beyond its crystal's, as the mean of its two faces. It's positive where a face would shrink, and x is along the cell's first axis.", "surface_stress_N_per_m": {"xx": 3.46, "yy": 3.47, "xy": 0.0}}, "levels_eV": {"the_top's_vacuum_over_the_bottom's": {"r²SCAN+rVV10": 0.0, "r²SCAN": 0.0, "PBEsol": 0.0, "LDA": 0.0}, "about_the_edges": "Against the vacuum beside each face. The film's own edges are its last filled and first empty levels, wherever in the film they lie. The crystal's edges are those of the bulk, placed by the mean potential at the middle layers' cations, so they leave out surface states and confinement.", "the_film's_own_edges": {"r²SCAN+rVV10": {"top": {"ionisation_energy": 5.37, "electron_affinity": 3.24}, "bottom": {"ionisation_energy": 5.37, "electron_affinity": 3.24}, "gap": 2.13}, "one-shot HSE06": {"top": {"ionisation_energy": 5.92, "electron_affinity": 1.52}, "bottom": {"ionisation_energy": 5.92, "electron_affinity": 1.52}, "gap": 4.4}}, "the_crystal's_edges": {"r²SCAN+rVV10": {"top": {"ionisation_energy": 5.44, "electron_affinity": 3.27}, "bottom": {"ionisation_energy": 5.44, "electron_affinity": 3.27}, "gap": 2.18}, "one-shot HSE06": {"top": {"ionisation_energy": 5.99, "electron_affinity": 1.55}, "bottom": {"ionisation_energy": 5.99, "electron_affinity": 1.55}, "gap": 4.44}}, "change_in_the_crystal's_ionisation_energy_from_the_bare_film_as_the_faces'_mean": {"r²SCAN+rVV10": -1.23, "one-shot HSE06": -1.22, "methods_agree_on_the_sign": "yes"}}, "r²SCAN+rVV10_structure": {"about": "Coordinations are Hoppe's effective ones, with their weighted bond lengths. An anion's charge is Bader's, with its hydrogens'. A face's anions are those down to 1.2 Å under its outer layer of cations.", "space_group_within_0.05_A": "P-1", "its_cut_leaves_two_like_faces": true, "the_crystal": {"coordination": 8.0, "bond_A": 2.35, "bader_charge_e": 2.39, "anions": ["8 O on 4 cations at 2.35 Å, -1.19 e"]}, "layers_of_cations_from_the_top": {"coordination": [7.2, 8.0, 8.0, 8.0, 7.2], "bond_A": [2.352, 2.349, 2.351, 2.349, 2.352], "bader_charge_e": [2.37, 2.39, 2.39, 2.39, 2.37]}, "spacings_between_them_A": [3.119, 3.136, 3.136, 3.119], "their_changes_from_the_crystal's_percent": [-0.5, 0.1, 0.1, -0.5], "each_face's_anions_and_any_foreign_ones_inside": {"top": ["1 NH3 on 1 cation at 2.65 Å, +0.07 e", "4 O on 3 cations at 2.35 Å, -1.20 e", "4 O on 4 cations at 2.35 Å, -1.18 e"], "bottom": ["1 NH3 on 1 cation at 2.65 Å, +0.07 e", "4 O on 3 cations at 2.35 Å, -1.20 e", "4 O on 4 cations at 2.35 Å, -1.18 e"]}, "cell_A": [[7.675, 0.0, 0.0], [3.837, 6.646, 0.0], [0.0, 0.0, 32.5]], "fractional_positions": {"H": "0.1891 0.3986 0.7854; 0.3972 0.4136 0.7853; 0.4122 0.1904 0.7851; 0.0962 0.0930 0.2149; 0.3100 0.0976 0.2148; 0.0916 0.3113 0.2146", "N": "0.3327 0.3344 0.7751; 0.1659 0.1676 0.2249", "O": "0.5039 0.5068 0.7167; 0.5040 0.9918 0.7167; 0.9889 0.5067 0.7166; 0.9989 0.0018 0.7164; 0.1675 0.1704 0.6687; 0.1675 0.6646 0.6687; 0.6617 0.1704 0.6687; 0.6655 0.6684 0.6668; 0.8334 0.8364 0.6211; 0.8335 0.3326 0.6211; 0.3298 0.8364 0.6211; 0.3322 0.3351 0.6205; 0.4994 0.5024 0.5725; 0.9976 0.5025 0.5725; 0.4996 0.0006 0.5725; 0.9988 0.0017 0.5722; 0.1659 0.1689 0.5243; 0.6646 0.1692 0.5242; 0.1662 0.6675 0.5242; 0.6654 0.6683 0.5239; 0.8323 0.8353 0.4762; 0.3315 0.8361 0.4759; 0.8331 0.3344 0.4759; 0.3318 0.3347 0.4758; 0.4989 0.5018 0.4278; 0.5000 0.0011 0.4276; 0.9982 0.5030 0.4276; 0.9983 0.0012 0.4275; 0.1655 0.1685 0.3796; 0.1680 0.6672 0.3789; 0.6643 0.1709 0.3789; 0.6643 0.6672 0.3789; 0.8322 0.8351 0.3333; 0.3302 0.8390 0.3314; 0.8361 0.3331 0.3314; 0.3303 0.3331 0.3313; 0.4988 0.5018 0.2837; 0.5090 0.9967 0.2834; 0.9939 0.5117 0.2834; 0.9939 0.9966 0.2834", "Ce": "0.3323 0.3351 0.6937; 0.3334 0.8345 0.6921; 0.8316 0.3364 0.6921; 0.8317 0.8344 0.6920; 0.1659 0.1688 0.5966; 0.1660 0.6677 0.5966; 0.6648 0.1689 0.5966; 0.6655 0.6684 0.5962; 0.9989 0.0018 0.5002; 0.9990 0.5016 0.5000; 0.4987 0.0019 0.5000; 0.4988 0.5017 0.4999; 0.8322 0.8351 0.4038; 0.3317 0.8359 0.4034; 0.8330 0.3347 0.4034; 0.3318 0.3347 0.4034; 0.6662 0.6690 0.3080; 0.6662 0.1672 0.3080; 0.1643 0.6691 0.3080; 0.1655 0.1684 0.3063"}}, "run_times": ["a crystal's r²SCAN+rVV10 relaxation in VASP, with steps from PET-MAD (12 atoms): 352 s on 16 vCPUs (AMD EPYC).", "a search of the faces with the learned potential PET-MAD, 5 runs (60 to 68 atoms): 250 to 633 s each on 16 vCPUs (AMD EPYC, Intel Xeon).", "a film's r²SCAN+rVV10 relaxation in VASP, with steps from PET-MAD, 5 runs (60 to 68 atoms): 969 to 2,699 s each on 16 vCPUs (AMD EPYC, Intel Xeon).", "relaxations with the learned potential PET-MAD, 3 runs (60 to 68 atoms): 48 to 115 s each on 8 vCPUs (AMD EPYC, Intel Xeon).", "a film's single points in VASP, in r²SCAN+rVV10, r²SCAN, PBEsol and the LDA, with Bader's charges by critic2, 2 runs (60 to 68 atoms): 1,842 to 2,581 s each on 16 vCPUs (Intel Xeon).", "a film's one-shot HSE06 single point in VASP, after one in r²SCAN+rVV10 (68 atoms): 2,020 s on 32 vCPUs (AMD EPYC).", "a crystal's single points in VASP, in r²SCAN+rVV10, r²SCAN, PBEsol and the LDA, with Bader's charges by critic2 (12 atoms): 293 s on 8 vCPUs (AMD EPYC).", "a crystal's one-shot HSE06 single point in VASP, after one in r²SCAN+rVV10, 2 runs (12 atoms): 158 to 284 s each on 8 vCPUs (AMD EPYC).", "a crystal's single points in VASP, in r²SCAN+rVV10, r²SCAN, PBEsol and the LDA, with Bader's charges by critic2 (12 atoms): 230 s on 16 vCPUs (AMD EPYC).", "a film's one-shot HSE06 single point in VASP, after one in r²SCAN+rVV10 (60 atoms): 2,303 s on 16 vCPUs (Intel Xeon).", "a molecule's r²SCAN+rVV10 relaxation in VASP, and its single points in the other functionals (4 atoms): 344 s on 16 vCPUs (Intel Xeon)."]}